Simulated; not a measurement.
{"series": "Ions by the loss of X from SiEtX3, in the gas", "what_changes": "the ligand X", "about": "These values are gathered from the members' own records, and the series may have further members that aren't given here. A pair of members is compared in the methods that have both. The methods disagree on it if two put it in opposite orders, each by more than any stated margin, and it's otherwise too close to tell if one is within that margin. Signs are counted likewise. A percentage is null where the mean size is within the margin. Agreement between methods doesn't show that they're right.", "quantities": [{"quantity": "the threshold at 0 K of dissociative attachment, with the electron on what is lost, in eV", "methods_and_checks": ["A threshold is the least energy that an electron has to bring for the parts at rest, with no barrier or resonance calculated, and a negative one means that the step gives out energy. Single points in PySCF, in a triple-zeta basis with diffuse functions (quadruple zeta for CCSD(T)), on ωB97X-D3(BJ) structures, with a shared spin–orbit shift and, unless the value is vertical, zero-point energy. A member may never have been made. Each ion has the lowest form that any start reached. Other isomers weren't searched for, and may lie lower. Thresholds of attachment aren't checked against measurements."], "members": [{"member": "e⁻ + SiH3Et → SiH2Et + H⁻ (X = H)", "ωB97M-V": 3.2, "PBE0-D3(BJ)": 3.14, "r²SCAN-D4": 3.06, "B2GP-PLYP-D3(BJ)": 3.34, "CCSD(T)": 3.21}, {"member": "e⁻ + SiMe3Et → SiMe2Et + CH3⁻ (X = Me)", "ωB97M-V": 3.97, "PBE0-D3(BJ)": 3.86, "r²SCAN-D4": 3.75, "B2GP-PLYP-D3(BJ)": 3.9, "CCSD(T)": 3.88}, {"member": "e⁻ + SiEtF3 → SiEtF2 + F⁻ (X = F)", "ωB97M-V": 3.72, "PBE0-D3(BJ)": 3.54, "r²SCAN-D4": 3.59, "B2GP-PLYP-D3(BJ)": 3.62, "CCSD(T)": 3.75}, {"member": "e⁻ + SiEtCl3 → SiEtCl2 + Cl⁻ (X = Cl)", "ωB97M-V": 1.3, "PBE0-D3(BJ)": 1.17, "r²SCAN-D4": 1.11, "B2GP-PLYP-D3(BJ)": 1.22, "CCSD(T)": 1.28}, {"member": "e⁻ + SiEt(NMe2)3 → SiEt(NMe2)2 + NMe2⁻ (X = NMe2, dimethylamido)", "ωB97M-V": 3.78, "PBE0-D3(BJ)": 3.53, "r²SCAN-D4": 3.36, "B2GP-PLYP-D3(BJ)": 3.68}, {"member": "e⁻ + SiEt(OMe)3 → SiEt(OMe)2 + OCH3⁻ (X = OMe, methoxo)", "ωB97M-V": 3.8, "PBE0-D3(BJ)": 3.55, "r²SCAN-D4": 3.49, "B2GP-PLYP-D3(BJ)": 3.73, "CCSD(T)": 3.79}], "agreement": {"margin": 0.05, "all methods": {"on_each_member's_sign": {"agree": 6, "disagree": 0}, "on_each_pair's_order": {"agree": 12, "disagree": 2, "too_close_to_tell": 1}}, "PBE0-D3(BJ) against ωB97M-V": {"on_each_member's_sign": {"agree": 6, "disagree": 0}, "on_each_pair's_order": {"agree": 12, "disagree": 0, "too_close_to_tell": 3}, "mean_difference": -0.163, "mean_absolute_difference_as_percent_of_the_mean_size": 5.0, "mean_absolute_difference_in_changes_between_members_as_percent_of_their_mean_size": 9.3}, "r²SCAN-D4 against ωB97M-V": {"on_each_member's_sign": {"agree": 6, "disagree": 0}, "on_each_pair's_order": {"agree": 12, "disagree": 2, "too_close_to_tell": 1}, "mean_difference": -0.235, "mean_absolute_difference_as_percent_of_the_mean_size": 7.1, "mean_absolute_difference_in_changes_between_members_as_percent_of_their_mean_size": 13.1}, "B2GP-PLYP-D3(BJ) against ωB97M-V": {"on_each_member's_sign": {"agree": 6, "disagree": 0}, "on_each_pair's_order": {"agree": 14, "disagree": 0, "too_close_to_tell": 1}, "mean_difference": -0.0467, "mean_absolute_difference_as_percent_of_the_mean_size": 2.8, "mean_absolute_difference_in_changes_between_members_as_percent_of_their_mean_size": 8.5}, "CCSD(T) against ωB97M-V": {"on_each_member's_sign": {"agree": 5, "disagree": 0}, "on_each_pair's_order": {"agree": 9, "disagree": 0, "too_close_to_tell": 1}, "mean_difference": -0.016, "mean_absolute_difference_as_percent_of_the_mean_size": 1.0, "mean_absolute_difference_in_changes_between_members_as_percent_of_their_mean_size": 4.5}}}, {"quantity": "the threshold at 0 K of dissociative ionisation, in eV", "methods_and_checks": ["A threshold is the least energy that an electron has to bring for the parts at rest, with no barrier or resonance calculated, and a negative one means that the step gives out energy. Single points in PySCF, in a triple-zeta basis with diffuse functions (quadruple zeta for CCSD(T)), on ωB97X-D3(BJ) structures, with a shared spin–orbit shift and, unless the value is vertical, zero-point energy. A member may never have been made. Each ion has the lowest form that any start reached. Other isomers weren't searched for, and may lie lower. The check that follows covers only the members that are marked as within it. On 16 measured thresholds of dissociative ionisation (of halomethanes, three hydrides and three carbonyls), ωB97M-V is off by a mean of 0.25 eV (2.1%), which passes the limit of 3% that was set beforehand, as do its trends."], "members": [{"member": "e⁻ + SiH3Et → SiH2Et⁺ + H + 2 e⁻ (X = H)", "ωB97M-V": 10.89, "PBE0-D3(BJ)": 10.83, "r²SCAN-D4": 10.9, "B2GP-PLYP-D3(BJ)": 10.9, "CCSD(T)": 11.02}, {"member": "e⁻ + SiMe3Et → SiMe2Et⁺ + CH3 + 2 e⁻ (X = Me)", "ωB97M-V": 10.0, "PBE0-D3(BJ)": 9.94, "r²SCAN-D4": 9.83, "B2GP-PLYP-D3(BJ)": 9.93, "CCSD(T)": 10.11}, {"member": "e⁻ + SiEtF3 → SiEtF2⁺ + F + 2 e⁻ (X = F)", "ωB97M-V": 14.42, "PBE0-D3(BJ)": 14.33, "r²SCAN-D4": 14.48, "B2GP-PLYP-D3(BJ)": 14.45, "CCSD(T)": 14.59}, {"member": "e⁻ + SiEtCl3 → SiEtCl2⁺ + Cl + 2 e⁻ (X = Cl)", "ωB97M-V": 11.91, "PBE0-D3(BJ)": 11.89, "r²SCAN-D4": 11.92, "B2GP-PLYP-D3(BJ)": 11.85, "CCSD(T)": 11.96}, {"member": "e⁻ + SiEt(NMe2)3 → SiEt(NMe2)2⁺ + NMe2 + 2 e⁻ (X = NMe2, dimethylamido)", "ωB97M-V": 9.22, "PBE0-D3(BJ)": 9.09, "r²SCAN-D4": 8.96, "B2GP-PLYP-D3(BJ)": 9.15}, {"member": "e⁻ + SiEt(OMe)3 → SiEt(OMe)2⁺ + OCH3 + 2 e⁻ (X = OMe, methoxo)", "ωB97M-V": 11.0, "PBE0-D3(BJ)": 10.85, "r²SCAN-D4": 10.86, "B2GP-PLYP-D3(BJ)": 11.01, "CCSD(T)": 11.18}], "agreement": {"margin": 0.05, "all methods": {"on_each_member's_sign": {"agree": 6, "disagree": 0}, "on_each_pair's_order": {"agree": 14, "disagree": 0, "too_close_to_tell": 1}}, "PBE0-D3(BJ) against ωB97M-V": {"on_each_member's_sign": {"agree": 6, "disagree": 0}, "on_each_pair's_order": {"agree": 14, "disagree": 0, "too_close_to_tell": 1}, "mean_difference": -0.085, "mean_absolute_difference_as_percent_of_the_mean_size": 0.8, "mean_absolute_difference_in_changes_between_members_as_percent_of_their_mean_size": 2.8}, "r²SCAN-D4 against ωB97M-V": {"on_each_member's_sign": {"agree": 6, "disagree": 0}, "on_each_pair's_order": {"agree": 14, "disagree": 0, "too_close_to_tell": 1}, "mean_difference": -0.0817, "mean_absolute_difference_as_percent_of_the_mean_size": 1.0, "mean_absolute_difference_in_changes_between_members_as_percent_of_their_mean_size": 7.2}, "B2GP-PLYP-D3(BJ) against ωB97M-V": {"on_each_member's_sign": {"agree": 6, "disagree": 0}, "on_each_pair's_order": {"agree": 15, "disagree": 0}, "mean_difference": -0.025, "mean_absolute_difference_as_percent_of_the_mean_size": 0.4, "mean_absolute_difference_in_changes_between_members_as_percent_of_their_mean_size": 2.5}, "CCSD(T) against ωB97M-V": {"on_each_member's_sign": {"agree": 5, "disagree": 0}, "on_each_pair's_order": {"agree": 10, "disagree": 0}, "mean_difference": 0.128, "mean_absolute_difference_as_percent_of_the_mean_size": 1.1, "mean_absolute_difference_in_changes_between_members_as_percent_of_their_mean_size": 3.2}}}, {"quantity": "the threshold at 0 K of dissociative attachment, with the electron on what remains, in eV", "methods_and_checks": ["A threshold is the least energy that an electron has to bring for the parts at rest, with no barrier or resonance calculated, and a negative one means that the step gives out energy. Single points in PySCF, in a triple-zeta basis with diffuse functions (quadruple zeta for CCSD(T)), on ωB97X-D3(BJ) structures, with a shared spin–orbit shift and, unless the value is vertical, zero-point energy. A member may never have been made. Each ion has the lowest form that any start reached. Other isomers weren't searched for, and may lie lower. Thresholds of attachment aren't checked against measurements."], "members": [{"member": "e⁻ + SiH3Et → SiH2Et⁻ + H (X = H)", "ωB97M-V": 2.69, "PBE0-D3(BJ)": 2.63, "r²SCAN-D4": 2.67, "B2GP-PLYP-D3(BJ)": 2.77, "CCSD(T)": 2.71}, {"member": "e⁻ + SiMe3Et → SiMe2Et⁻ + CH3 (X = Me)", "ωB97M-V": 3.05, "PBE0-D3(BJ)": 3.02, "r²SCAN-D4": 2.87, "B2GP-PLYP-D3(BJ)": 3.02, "CCSD(T)": 2.96}, {"member": "e⁻ + SiEtF3 → SiEtF2⁻ + F (X = F)", "ωB97M-V": 5.33, "PBE0-D3(BJ)": 5.28, "r²SCAN-D4": 5.47, "B2GP-PLYP-D3(BJ)": 5.45, "CCSD(T)": 5.46}, {"member": "e⁻ + SiEtCl3 → SiEtCl2⁻ + Cl (X = Cl)", "ωB97M-V": 2.59, "PBE0-D3(BJ)": 2.64, "r²SCAN-D4": 2.7, "B2GP-PLYP-D3(BJ)": 2.62, "CCSD(T)": 2.58}, {"member": "e⁻ + SiEt(NMe2)3 → SiEt(NMe2)2⁻ + NMe2 (X = NMe2, dimethylamido)", "ωB97M-V": 3.18, "PBE0-D3(BJ)": 3.09, "r²SCAN-D4": 2.94, "B2GP-PLYP-D3(BJ)": 3.25}, {"member": "e⁻ + SiEt(OMe)3 → SiEt(OMe)2⁻ + OCH3 (X = OMe, methoxo)", "ωB97M-V": 3.99, "PBE0-D3(BJ)": 3.88, "r²SCAN-D4": 3.9, "B2GP-PLYP-D3(BJ)": 4.16, "CCSD(T)": 4.12}], "agreement": {"margin": 0.05, "all methods": {"on_each_member's_sign": {"agree": 6, "disagree": 0}, "on_each_pair's_order": {"agree": 14, "disagree": 0, "too_close_to_tell": 1}}, "PBE0-D3(BJ) against ωB97M-V": {"on_each_member's_sign": {"agree": 6, "disagree": 0}, "on_each_pair's_order": {"agree": 14, "disagree": 0, "too_close_to_tell": 1}, "mean_difference": -0.0483, "mean_absolute_difference_as_percent_of_the_mean_size": 1.9, "mean_absolute_difference_in_changes_between_members_as_percent_of_their_mean_size": 5.6}, "r²SCAN-D4 against ωB97M-V": {"on_each_member's_sign": {"agree": 6, "disagree": 0}, "on_each_pair's_order": {"agree": 14, "disagree": 0, "too_close_to_tell": 1}, "mean_difference": -0.0467, "mean_absolute_difference_as_percent_of_the_mean_size": 3.7, "mean_absolute_difference_in_changes_between_members_as_percent_of_their_mean_size": 16.0}, "B2GP-PLYP-D3(BJ) against ωB97M-V": {"on_each_member's_sign": {"agree": 6, "disagree": 0}, "on_each_pair's_order": {"agree": 15, "disagree": 0}, "mean_difference": 0.0733, "mean_absolute_difference_as_percent_of_the_mean_size": 2.4, "mean_absolute_difference_in_changes_between_members_as_percent_of_their_mean_size": 7.2}, "CCSD(T) against ωB97M-V": {"on_each_member's_sign": {"agree": 5, "disagree": 0}, "on_each_pair's_order": {"agree": 10, "disagree": 0}, "mean_difference": 0.036, "mean_absolute_difference_as_percent_of_the_mean_size": 2.2, "mean_absolute_difference_in_changes_between_members_as_percent_of_their_mean_size": 8.6}}}]}